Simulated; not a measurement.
{"formula": "KInSiS4", "space_group": "Cmcm", "property": "band gap", "method": {"name": "HSE06, without phonons or spin–orbit coupling, but for the values that name the coupling", "program": "dft", "known_error": "In our tests on 150 semiconductors to which it gave 1 to 4 eV, HSE06 missed the measured gap by 0.3 eV on average, and was up to about 1 eV too narrow in ionic ones."}, "notes": ["Coordinates of k are in the reciprocal axes of the conventional cell."], "values": {"band_gap_eV": 2.74, "gap_type": "indirect", "valence_top_at": "zone-boundary point k = (0.5, 0.5, 0)", "conduction_bottom_at": "Γ", "least_direct_gap_eV": 2.82, "least_direct_gap_at": "Γ", "band_gap_with_spin_orbit_eV": 2.74}, "structure": {"cell": {"a": 8.342, "b": 12.173, "c": 7.359}, "sites": [["K", "4a", 0, 0, 0], ["In", "4c", 0, 0.3738, 0.25], ["Si", "4c", 0, 0.6344, 0.25], ["S", "8f", 0, 0.2563, 0.5234], ["S", "8g", 0.2005, 0.5258, 0.25]], "relaxed_in": "r²SCAN+rVV10", "starting_structure": "a calculated one from the Alexandria database"}, "ground_state": {"method": "r²SCAN+rVV10", "program": "dft", "energy_above_hull_meV_per_atom": 64, "band_gap_eV": 2.03, "magnetic_order": "none"}, "notes_on_the_results": {"notes": ["Spin–orbit coupling doesn't change the gap in r²SCAN on this structure, and so is taken not to change HSE06's."]}, "run_times": {"this_property": ["HSE06 single point with band energies (14 atoms, 3×3×3 k-mesh, bands at 2 k-points): 16 s on 16 vCPUs (Intel Xeon).", "r²SCAN single point, 2 runs (14 atoms): 9 s (3×3×3 k-mesh) and 19 s (5×5×5 k-mesh) on 4 vCPUs (Intel Xeon).", "r²SCAN single point with band energies (14 atoms, 3×3×3 k-mesh, bands at 57 k-points): 9 s on 16 vCPUs (Intel Xeon).", "r²SCAN single point with band energies (14 atoms, 3×3×3 k-mesh, bands at 23 k-points): 30 s on 4 vCPUs (Intel Xeon).", "r²SCAN+SOC single point with band energies (14 atoms, 3×3×3 k-mesh, with a search for the band edges over many further k-points): 10 s on 16 vCPUs (AMD EPYC).", "Together these used 13 vCPU-minutes.", "Of these, the runs added for a study of the band edges with spin–orbit coupling (methods run: r²SCAN, r²SCAN+SOC) used 8.9 vCPU-minutes.", "A calculation may also rest on runs that weren't added for it."]}}